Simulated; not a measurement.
{"formula": "Ba2SmInSe5", "space_group": "Cmc2_1", "property": "the gap's shift by zero-point motion and by warming, and its slope", "method": {"name": "the gap with temperature, starting from the crystal as relaxed in r²SCAN+rVV10", "program": "VASP 6.6.1; our DFT code; the learned potential PET-OMat", "settings": {"functional": "r2SCAN"}, "run_in": "r²SCAN", "in_general": "Second-order perturbation theory (Allen, Heine and Cardona, non-adiabatic) shifts the ground state's band edges by PBEsol's or r²SCAN's harmonic phonons, corrected for long polar waves. Thermal expansion comes from a learned potential, which relaxes the crystal itself, and its effect from the ground state's method. Anharmonicity, spin–orbit coupling and excitons are omitted. PBE's zero-point shifts mostly lie within 25% of measured ones (Miglio and others, 2020), and slopes are usually too gentle. A run that names no functional takes r²SCAN where the tool allows that for the crystal, and otherwise PBEsol. In our tests on 15 crystals, r²SCAN's zero-point shifts were 40% over measured ones at the median. PBEsol's shifts are ABINIT's or Quantum ESPRESSO 7.5's, with our own pseudopotentials. r²SCAN's are VASP's, from displaced supercells. Our scripts join the sums and work out α, the expansion, supercells' force constants and, outside ABINIT, the longest waves.", "caveats": ["Its expansion is a learned potential's. Such potentials' expansions are typically 10 to 20% off measurement, and they often err on which axis expands more.", "Our PAW files hold the 4f electrons of Sm in the core, as those of a trivalent ion, so its 4f moments and levels are left out unless a method treats that shell by name."]}, "caution": "Some of these results are doubtful; see the notes after them.", "values": {"zero-point_shift_of_the_gap_with_r²SCAN's_phonons_in_meV": null, "shift_of_the_gap_at_300_K_from_the_static_crystal's_with_r²SCAN's_phonons_in_meV": null, "change_of_the_gap_with_temperature_near_300_K_with_r²SCAN's_phonons_in_meV/K": null, "change_of_the_gap_with_temperature_near_300_K_at_a_fixed_lattice_with_r²SCAN's_phonons_in_meV/K": -0.575, "zero-point_shift_of_the_gap_at_a_fixed_lattice_with_r²SCAN's_phonons_in_meV": -101, "shift_of_the_gap_at_300_K_at_a_fixed_lattice_with_r²SCAN's_phonons_in_meV": -229, "band_gap_at_300_K_with_r²SCAN's_phonons_in_eV": null, "Fröhlich_coupling_α_of_the_more_strongly_coupled_carrier_with_r²SCAN's_phonons": 2.0}, "structure": {"cell": {"a": 4.302, "b": 18.905, "c": 13.325}, "sites": [["Ba", "4a", 0, 0.1164, 0], ["Ba", "4a", 0, 0.1312, 0.3675], ["Sm", "4a", 0, 0.211, 0.6646], ["In", "4a", 0, 0.4486, 0.2449], ["Se", "4a", 0, 0.0481, 0.6322], ["Se", "4a", 0, 0.2909, 0.021], ["Se", "4a", 0, 0.3143, 0.3158], ["Se", "4a", 0, 0.3588, 0.6813], ["Se", "4a", 0, 0.4948, 0.9166]], "relaxed_in": "r²SCAN+rVV10", "starting_structure": "a measured one from the Crystallography Open Database"}, "notes_on_the_results": {"notes": ["The gap with temperature, by the non-adiabatic theory of Allen, Heine and Cardona in VASP, with r²SCAN's electrons and harmonic phonons in the ground state's own cell. Between the ground state's band edges this calculation has a gap of 1.54 eV.", "At a fixed lattice, zero-point motion moves the valence edge (at Γ) by +55 meV and the conduction edge (at Γ) by −46, and so the gap by −101. At 300 K these are +126, −103 and −229 meV.", "For comparison, the long-range field of polar phonons alone would bind a hole by 43 meV (α = 2, with ⟨√m⟩² = 0.85 electron masses), and an electron by 24 meV (α = 1.1, with ⟨√m⟩² = 0.26 electron masses). That is Fröhlich's αħω, with ε∞ = 6.2, ε₀ = 13.4 and a mean polar phonon of 21 meV. The Born charges and ε∞ are by perturbation theory in our DFT code, with r²SCAN.", "The phonons' mean energy is 14 meV. The atoms' root mean square displacements along one axis at 0 and 300 K are, in pm: Se 4.5 and 10.7; In 4.2 and 11.6; Ba 4.1 and 10.9; Sm 3.7 and 9.9.", "The thermal expansion is by the quasi-harmonic approximation to first order, in the learned potential PET-OMat, on a structure that the potential relaxed and DFT didn't. Put on the ground state's own cell, it changes the volume by +0.33% at 0 K and +1.43% at 300 K, by which temperature it has changed a by +0.48%, b by +0.50% and c by +0.44%. In r²SCAN+rVV10 that moves the gap by −5 and −13 meV, with a slope of −0.036 meV/K near 300 K. Such potentials' expansions are typically 10 to 20% off measurement, and they often err on which axis expands more. No other learned potential that this tool uses knows all its elements, to check that by.", "At a fixed lattice, the gap changes by −0.575 meV/K near 300 K. With the expansion's −5 and −13 meV, its shifts at 0 and 300 K would be −106 and −242 meV, with a slope of −0.611 meV/K, but those totals count as no value.", "The phonons were calculated in one supercell, of 108 atoms and with one wave vector for its electrons, and interpolated to a mesh of 18×18×6, with a correction for longer polar waves. Halving that mesh moves the shifts at 0 and 300 K by 17 and 18 meV, and the slope by 0.01 meV/K. The sum's broadening, of 20 meV, makes the polar phonons' part of the slope a tenth or two too steep. The interpolation has the atoms' dipoles but not their quadrupoles, which overstates the piezoelectric coupling to sound, and can steepen the gap's fall by a few hundredths of a meV/K."]}, "run_times": {"this_calculation": ["Our DFT code, r²SCAN single point (18 atoms, 40 k-points): 53 s on 4 vCPUs (Intel Xeon).", "Our DFT code, r²SCAN DFPT permittivity and Born charges with their ground state, 2 runs (18 atoms): 11 min (40 k-points, 80-point k-mesh for the field's response in a reduced basis) and 20 min (120 k-points, 576-point k-mesh for the field's response in a reduced basis) on 16 vCPUs.", "The learned potential PET-OMat, relaxation, and quasi-harmonic phonons in supercells (18-atom unit cell): 2.3 min on 4 vCPUs (Intel Xeon).", "Our DFT code, r²SCAN+rVV10 single point, 4 runs (18 atoms, 80 k-points): 14 to 25 s each on 16 vCPUs, summing to 84 s.", "Our DFT code, r²SCAN+rVV10 single point with band energies, 4 runs (18 atoms, 20 k-points, bands at 21 k-points): 12 to 13 s each on 16 vCPUs (AMD EPYC), summing to 51 s."]}}